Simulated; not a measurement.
{"formula": "BN", "space_group": "F-43m", "property": "a dopant's or impurity's charge states, levels and formation energy", "of": {"defect": "interstitial Ag"}, "series": ["Guests between the atoms in BN (F-43m)", "Ag between the atoms in different crystals"], "results": {"r²SCAN": {"method": {"name": "r²SCAN supercell at one k-point, searched from several starting structures in PBEsol, with more supplied afterwards, corrected for its size, and set against HSE06's band edges, with the energies of the states that are stable or nearly so from a larger supercell of 280 atoms", "program": "VASP 6.6.1 for the supercells and the alignment of the band edges, and our DFT code for the host's permittivities, gap in HSE06 and competing phases, with our own scripts for the search, the relaxations and the size correction", "known_error": "As it's run here, against 10 measured levels of interstitials (all in Si or Ge), this method was 0.08 eV off on average, or 7% of the gap (18% at worst), where guessing mid-gap is 27% off. Any that it didn't find in the gap (2) count as at its edge. That passed our mark. As it's run here, against 33 measured levels of 4d and 5d metals on a site (21 in Si or Ge), this method was 0.18 eV off on average, or 14% of the gap (35% at worst), and mostly too high, where guessing mid-gap is 26% off. Any that it didn't find in the gap (5) count as at its edge. That passed our mark. The tests of the method as it's run here weren't blind: the calculation, and our rules for which values count, were refined after results on those cases had been seen, though nothing was fitted to them. Formation energies were checked only for 8 interstitial 3d metals in Si, and were 0.43 eV (16%) from measured ones on average, and mostly too low.", "formation_energies": "They are VASP's, all lowered by 0.18 eV, which is our DFT code's difference from it on single points at a charge of +1, each with its own elements. That is because VASP's PAW files here are lighter."}, "values": {"host_band_gap_in_HSE06_eV": 5.79, "stable_charges": [3, 2, 1, -1], "further_charges_may_be_stable": true, "transition_levels": [{"charges": "+3/+2", "above_valence_band_eV": 0.58, "below_conduction_band_eV": 5.21}, {"charges": "+2/+1", "above_valence_band_eV": 1.2, "below_conduction_band_eV": 4.59}, {"charges": "+1/-1", "above_valence_band_eV": 3.11, "below_conduction_band_eV": 2.68}], "formation_energy_with_fermi_level_at_valence_band_top_eV": {"+3": 15.01, "+2": 15.59, "+1": 16.79, "0": 19.98, "-1": 23.01, "-2": 28.95, "-3": 34.63}, "formation_energy_with_fermi_level_in_mid_gap_eV": 19.68, "growth_for_these_energies": {"favours_the_defect": "most", "chemical_potentials_from_elements_at_0_K_eV": {"Ag": 0.0}, "in_equilibrium_with": ["elemental Ag"]}, "unpaired_electrons": {"+3": 2, "+2": 1, "+1": 0, "-1": 0}, "capture_of_a_carrier": {"charge_before": -1, "captures": "hole", "zero_phonon_line_eV": 3.04, "relaxation_energy_eV": 0.6, "mean_phonon_energy_meV": 125, "huang_rhys_factor": 4.8, "classical_barrier_to_nonradiative_capture_eV": 2.51, "emission_peak_if_radiative_eV": 2.44, "emission_width_at_300_K_eV": 0.65}}, "bader_charges": {"method": "Bader's partition of r²SCAN's density in our DFT code, on VASP's structures and spins, in units of e. They are usually much smaller than formal charges.", "doubt": "For this defect, or for many in silicon, our DFT code warned of the partition, or left some electrons in basins without a nucleus. So all these charges may be far off.", "by_the_cell's_charge": {"+4": {"guest": 0.48, "nearest_neighbours": [{"element": "B", "count": 4, "mean_charge": 2.22, "in_the_perfect_crystal": 2.26}, {"element": "N", "count": 1, "mean_charge": -1.12, "in_the_perfect_crystal": -2.26}]}, "+3": {"guest": 0.17, "nearest_neighbours": [{"element": "B", "count": 4, "mean_charge": 2.15, "in_the_perfect_crystal": 2.26}, {"element": "N", "count": 1, "mean_charge": -1.17, "in_the_perfect_crystal": -2.26}]}, "+2": {"guest": -0.14, "nearest_neighbours": [{"element": "B", "count": 4, "mean_charge": 2.09, "in_the_perfect_crystal": 2.26}, {"element": "N", "count": 1, "mean_charge": -1.26, "in_the_perfect_crystal": -2.26}]}, "+1": {"guest": 0.67, "nearest_neighbours": [{"element": "B", "count": 1, "mean_charge": 1.74, "in_the_perfect_crystal": 2.26}, {"element": "N", "count": 4, "mean_charge": -2.15, "in_the_perfect_crystal": -2.26}]}, "−1": {"guest": 0.54, "nearest_neighbours": [{"element": "B", "count": 1, "mean_charge": 1.77, "in_the_perfect_crystal": 2.26}, {"element": "N", "count": 4, "mean_charge": -2.18, "in_the_perfect_crystal": -2.26}]}}}, "second_code": {"method": "Our DFT code repeated the stable states in r²SCAN as single points on VASP's structures and spins, with its own PAW files and its own energies of the elements. It then searched each for a lower electronic state, with the spin free and the atoms held. The structures, the band edges, any change in a larger supercell and any hydrogen-like estimate are taken from the first calculation, so those aren't checked.", "levels_above_valence_band": {"(+3/+2)": {"VASP_eV": 0.58, "dft_eV": 0.58, "difference_as_percent_of_the_gap": 0.0}, "(+2/+1)": {"VASP_eV": 1.2, "dft_eV": 1.23, "difference_as_percent_of_the_gap": 0.7}, "(+1/−1)": {"VASP_eV": 3.11, "dft_eV": 3.09, "difference_as_percent_of_the_gap": -0.4}}, "formation_energy_from_the_elements_in_mid_gap": {"VASP_eV": 19.87, "dft_eV": 19.68, "difference_as_percent": -0.9}, "search_by_charge": {"+4": "It found no state more than 0.05 eV lower.", "+3": "It found no state more than 0.05 eV lower.", "+2": "It found no state more than 0.05 eV lower.", "+1": "It found no state more than 0.05 eV lower.", "−1": "It found no state more than 0.05 eV lower."}}, "g0w0": {"method": "Our DFT code ran G₀W₀ from r²SCAN, without spin–orbit coupling, on the host's own cell, with a k-mesh of 6×6×6, and on the defect's closed shells, with the supercell's 128 sites and one k-point. A closed shell's quasiparticle gives the level with the atoms held, and our own code corrects that for the cell's size, taking its charge as a point. VASP's energy of the relaxation that follows is added where an electron leaves, and subtracted where one arrives. A level that takes several electrons at once is the mean of its steps. These levels weren't converged in the cell's size or checked against measurements, and a d or f level can depend strongly on the functional from which G₀W₀ starts.", "host's_gap_eV": 6.64, "levels": {"(+2/+1)": {"r²SCAN's_level_as_percent_of_HSE06's_gap": 21, "G₀W₀'s_level_above_its_valence_band_eV": 1.27, "as_percent_of_its_gap": 19, "steps": [{"from_charge": 1, "to_charge": 2, "G₀W₀'s_level_with_the_atoms_held_eV": 0.74, "r²SCAN's_relaxation_energy_in_the_first_supercell_eV": 0.55, "doubt": "Relaxed from its copy nearest the initial structure, the final state lies 0.15 eV higher in this supercell, so the relaxation energy is unsure by at least that difference.", "change_in_a_larger_supercell_eV": -0.01}]}, "(+1/−1)": {"r²SCAN's_level_as_percent_of_HSE06's_gap": 54, "G₀W₀'s_level_above_its_valence_band_eV": 3.31, "as_percent_of_its_gap": 50, "steps": [{"from_charge": 1, "to_charge": 0, "G₀W₀'s_level_with_the_atoms_held_eV": 5.79, "r²SCAN's_relaxation_energy_in_the_first_supercell_eV": 2.12, "change_in_a_larger_supercell_eV": -0.22}, {"from_charge": -1, "to_charge": 0, "G₀W₀'s_level_with_the_atoms_held_eV": 2.83, "r²SCAN's_relaxation_energy_in_the_first_supercell_eV": 0.61, "change_in_a_larger_supercell_eV": -0.27}]}}}}, "HSE06": {"method": {"name": "HSE06 supercell at one k-point, with the atoms relaxed from where r²SCAN left them after a search in PBEsol, and from the structures that were supplied afterwards, and corrected for its size, with r²SCAN's changes of energy in a larger supercell of 280 atoms", "program": "Our DFT code, after the semilocal runs in VASP 6.6.1, with our own scripts for the search, the relaxations and the size correction", "known_error": "As it's run here, against 9 measured levels of interstitials (all in Si or Ge), this method was 0.13 eV off on average, or 12% of the gap (28% at worst), where guessing mid-gap is 26% off. Any that it didn't find in the gap (2) count as at its edge. That missed our pass mark, since it lacked over a fifth of the levels. It gave no value for 1 more. As it's run here, against 33 measured levels of 4d and 5d metals on a site (21 in Si or Ge), this method was 0.12 eV off on average, or 10% of the gap (32% at worst), and mostly too high, where guessing mid-gap is 26% off. Any that it didn't find in the gap (6) count as at its edge. That passed our mark. The tests of the method as it's run here weren't blind: the calculation, and our rules for which values count, were refined after results on those cases had been seen, though nothing was fitted to them."}, "values": {"host_band_gap_eV": 5.79, "stable_charges": [3, 2, 1, -1, -3], "further_charges_may_be_stable": true, "transition_levels": [{"charges": "+3/+2", "above_valence_band_eV": 0.42, "below_conduction_band_eV": 5.37}, {"charges": "+2/+1", "above_valence_band_eV": 1.04, "below_conduction_band_eV": 4.75}, {"charges": "+1/-1", "above_valence_band_eV": 2.93, "below_conduction_band_eV": 2.86}, {"charges": "-1/-3", "above_valence_band_eV": 5.67, "below_conduction_band_eV": 0.12}]}}, "DD-RSH-CAM": {"method": {"name": "DD-RSH-CAM supercell at one k-point, with the atoms relaxed from where r²SCAN left them after a search in PBEsol, and from the structures that were supplied afterwards, and corrected for its size, with r²SCAN's changes of energy in a larger supercell of 280 atoms", "program": "Our DFT code, after the semilocal runs in VASP 6.6.1, with our own scripts for the search, the relaxations and the size correction", "known_error": "As it's run here, against 9 measured levels of interstitials (all in Si or Ge), this method was 0.23 eV off on average, or 20% of the gap (54% at worst), and mostly too high, where guessing mid-gap is 26% off. Any that it didn't find in the gap (2) count as at its edge. That missed our pass mark, since it lacked over a fifth of the levels. It gave no value for 1 more. As it's run here, against 31 measured levels of 4d and 5d metals on a site (21 in Si or Ge), this method was 0.17 eV off on average, or 13% of the gap (32% at worst), and mostly too high, where guessing mid-gap is 25% off. Any that it didn't find in the gap (6) count as at its edge. That passed our mark. It gave no value for 2 more. The tests of the method as it's run here weren't blind: the calculation, and our rules for which values count, were refined after results on those cases had been seen, though nothing was fitted to them."}, "values": {"host_band_gap_eV": 6.54, "stable_charges": [3, 2, 1, -1, -3], "further_charges_may_be_stable": true, "transition_levels": [{"charges": "+3/+2", "above_valence_band_eV": 0.95, "below_conduction_band_eV": 5.59}, {"charges": "+2/+1", "above_valence_band_eV": 1.69, "below_conduction_band_eV": 4.85}, {"charges": "+1/-1", "above_valence_band_eV": 3.38, "below_conduction_band_eV": 3.16}, {"charges": "-1/-3", "above_valence_band_eV": 6.17, "below_conduction_band_eV": 0.38}]}}}, "formation_energy_from_the_elements_in_mid_gap": {"about": "The guest comes from its element at 0 K, and any atom that it replaces returns to its own, so no compound limits their chemical potentials. The Fermi level is in the middle of HSE06's gap, and each method has its own lowest charge there. The elements have r²SCAN's structures and magnetic orders in each method, but for weak moments and moves worth under 0.05 eV, and any change that r²SCAN found in a larger supercell is added in each. Unless it's noted otherwise, the r²SCAN and rev-vdW-DF2 values are VASP's, shifted by our DFT code's difference from it on single points in r²SCAN. The HSE06 value comes from the same code and supercells as its levels, with no dispersion forces. The rev-vdW-DF2 value comes from single points in VASP on r²SCAN's structures and spins, at each charge within 0.5 eV of the lowest in r²SCAN. HSE06's and rev-vdW-DF2's formation energies haven't been checked against measurements.", "r²SCAN": {"program": "VASP, shifted towards our DFT code", "charge": 1, "energy_eV": 19.68}, "HSE06": {"program": "our DFT code", "charge": 1, "energy_eV": 19.72, "by_charge_with_fermi_level_at_valence_band_top_eV": {"+3": 15.37, "+2": 15.78, "+1": 16.82, "−1": 22.68, "−3": 34.02}}, "rev-vdW-DF2": {"program": "VASP, shifted towards our DFT code", "charge": 1, "energy_eV": 19.35}, "agreement": {"on_the_sign": "they agree", "spread_eV": 0.37, "spread_as_percent_of_the_mean_size": 2}}, "explaining_quantities": {"about": "These are for the first supercell, and the charges that came out stable, except those whose energy is only an estimate. Each functional relaxes from the last one's structure, and stops once it's predicted to gain under 8 meV more (16 in r²SCAN, after its first step), so distances may be a few hundredths of an Å off its own minimum, or still the last one's. One k-point can split bonds that should be equal, by as much as 6% for a soft centre in a narrow gap, and so a splitting of that size doesn't show a real distortion. A guest's move off its site may be false too. Orbitals are Kohn–Sham ones at the supercell's one k-point, which misses the band edges, and count from that functional's own valence-band top with no correction for the cell's charge, so they aren't transition levels. The nearest atoms needn't all be bonded.", "host_band_edges_on_r²SCAN's_structure_with_the_mean_potentials_aligned": {"r²SCAN": {"valence_band_top_eV": 0.0, "conduction_band_bottom_eV": 4.98}, "HSE06": {"valence_band_top_eV": -0.7, "conduction_band_bottom_eV": 5.09}}, "host_static_permittivity_in_r²SCAN_principal_values": [6.9, 6.9, 6.9], "r²SCAN": {"moments_and_shares": "within VASP's atomic spheres", "by_charge": {"+4": {"is_settled": false, "nearest_atoms_Å": {"B": [2.04, 2.04, 2.06, 2.13], "N": [2.16]}, "largest_move_of_a_host_atom_Å": 2.21, "the_cell's_moment_μB": 1, "moment_on_the_guest_μB": 0.0, "highest_filled_orbital": {"eV": -0.41, "percent_on_the_guest": 1}, "lowest_empty_orbital": {"percent_on_the_guest": 28}}, "+3": {"nearest_atoms_Å": {"B": [2.0, 2.0, 2.01, 2.06], "N": [2.13]}, "largest_move_of_a_host_atom_Å": 2.28, "the_cell's_moment_μB": 2, "moment_on_the_guest_μB": 0.19, "highest_filled_orbital": {"eV": 0.61, "percent_on_the_guest": 25}, "lowest_empty_orbital": {"eV": 1.33, "percent_on_the_guest": 29}}, "+2": {"nearest_atoms_Å": {"B": [1.94, 1.96, 1.96, 2.03], "N": [2.12]}, "largest_move_of_a_host_atom_Å": 2.33, "the_cell's_moment_μB": 1, "moment_on_the_guest_μB": 0.0, "highest_filled_orbital": {"eV": 0.75, "percent_on_the_guest": 25}, "lowest_empty_orbital": {"eV": 1.8, "percent_on_the_guest": 0}}, "+1": {"nearest_atoms_Å": {"N": [1.93, 1.94, 1.94, 1.95], "B": [2.02]}, "largest_move_of_a_host_atom_Å": 2.16, "the_cell's_moment_μB": 0, "highest_filled_orbital": {"eV": 1.2, "percent_on_the_guest": 34}, "lowest_empty_orbital": {"eV": 4.65, "percent_on_the_guest": 32}}, "-1": {"nearest_atoms_Å": {"N": [1.92, 1.95, 1.96, 2.0], "B": [2.06]}, "largest_move_of_a_host_atom_Å": 2.31, "the_cell's_moment_μB": 0, "highest_filled_orbital": {"eV": 2.2, "percent_on_the_guest": 13}, "lowest_empty_orbital": {"eV": 4.99, "percent_on_the_guest": 1}}}}, "HSE06": {"moments_and_shares": "Hirshfeld's and Voronoi's, in our DFT code", "by_charge": {"+4": {"is_settled": false, "nearest_atoms_Å": {"B": [2.06, 2.06, 2.07, 2.15], "N": [2.16, 2.56, 2.56, 2.56, 2.56]}, "largest_move_of_a_host_atom_Å": 2.2, "the_cell's_moment_μB": 1, "moment_on_the_guest_μB": 0.0, "highest_filled_orbital": {"eV": -0.5, "percent_on_the_guest": 1}, "lowest_empty_orbital": {"eV": 2.38, "percent_on_the_guest": 16}}, "+3": {"nearest_atoms_Å": {"B": [2.01, 2.02, 2.02, 2.07], "N": [2.13]}, "largest_move_of_a_host_atom_Å": 2.27, "the_cell's_moment_μB": 2, "moment_on_the_guest_μB": 0.2, "highest_filled_orbital": {"eV": 0.95, "percent_on_the_guest": 16}, "lowest_empty_orbital": {"eV": 2.19, "percent_on_the_guest": 17}}, "+2": {"nearest_atoms_Å": {"B": [1.95, 1.98, 1.98, 2.02], "N": [2.1]}, "largest_move_of_a_host_atom_Å": 2.33, "the_cell's_moment_μB": 1, "moment_on_the_guest_μB": 0.0, "highest_filled_orbital": {"eV": 0.94, "percent_on_the_guest": 14}, "lowest_empty_orbital": {"eV": 2.66, "percent_on_the_guest": 0}}, "+1": {"nearest_atoms_Å": {"N": [1.93, 1.93, 1.93, 1.95], "B": [2.01]}, "largest_move_of_a_host_atom_Å": 2.16, "the_cell's_moment_μB": 0, "highest_filled_orbital": {"eV": 1.14, "percent_on_the_guest": 23}, "lowest_empty_orbital": {"eV": 5.69, "percent_on_the_guest": 22}}, "-1": {"nearest_atoms_Å": {"N": [1.91, 1.95, 1.95, 2.0], "B": [2.07]}, "largest_move_of_a_host_atom_Å": 2.31, "the_cell's_moment_μB": 0, "highest_filled_orbital": {"eV": 2.22, "percent_on_the_guest": 8}, "lowest_empty_orbital": {"eV": 5.83, "percent_on_the_guest": 1}}, "-3": {"nearest_atoms_Å": {"N": [1.91, 1.95, 1.96, 2.01], "B": [2.08]}, "largest_move_of_a_host_atom_Å": 2.33, "the_cell's_moment_μB": 0, "highest_filled_orbital": {"eV": 3.36, "percent_on_the_guest": 3}, "lowest_empty_orbital": {"eV": 6.64, "percent_on_the_guest": 9}}}}, "DD-RSH-CAM": {"moments_and_shares": "Hirshfeld's and Voronoi's, in our DFT code", "by_charge": {"+4": {"is_settled": false, "nearest_atoms_Å": {"B": [2.07, 2.07, 2.07, 2.16], "N": [2.17, 2.56, 2.56, 2.56, 2.56, 2.58, 2.58, 2.58]}, "largest_move_of_a_host_atom_Å": 2.2, "the_cell's_moment_μB": 1, "moment_on_the_guest_μB": 0.0, "highest_filled_orbital": {"eV": -0.56, "percent_on_the_guest": 0}, "lowest_empty_orbital": {"eV": 3.29, "percent_on_the_guest": 16}}, "+3": {"nearest_atoms_Å": {"B": [2.01, 2.03, 2.03, 2.08], "N": [2.13]}, "largest_move_of_a_host_atom_Å": 2.27, "the_cell's_moment_μB": 2, "moment_on_the_guest_μB": 0.2, "highest_filled_orbital": {"eV": 1.16, "percent_on_the_guest": 16}, "lowest_empty_orbital": {"eV": 3.09, "percent_on_the_guest": 17}}, "+2": {"nearest_atoms_Å": {"B": [1.95, 1.97, 1.97, 2.03], "N": [2.11]}, "largest_move_of_a_host_atom_Å": 2.34, "the_cell's_moment_μB": 1, "moment_on_the_guest_μB": 0.0, "highest_filled_orbital": {"eV": 1.1, "percent_on_the_guest": 15}, "lowest_empty_orbital": {"eV": 3.75, "percent_on_the_guest": 0}}, "+1": {"nearest_atoms_Å": {"N": [1.93, 1.93, 1.94, 1.95], "B": [2.01]}, "largest_move_of_a_host_atom_Å": 2.16, "the_cell's_moment_μB": 0, "highest_filled_orbital": {"eV": 1.09, "percent_on_the_guest": 21}, "lowest_empty_orbital": {"eV": 6.56, "percent_on_the_guest": 22}}, "-1": {"nearest_atoms_Å": {"N": [1.92, 1.95, 1.95, 2.0], "B": [2.07]}, "largest_move_of_a_host_atom_Å": 2.32, "the_cell's_moment_μB": 0, "highest_filled_orbital": {"eV": 2.25, "percent_on_the_guest": 8}, "lowest_empty_orbital": {"eV": 6.66, "percent_on_the_guest": 1}}, "-3": {"nearest_atoms_Å": {"N": [1.91, 1.95, 1.96, 2.02], "B": [2.09]}, "largest_move_of_a_host_atom_Å": 2.35, "the_cell's_moment_μB": 0, "highest_filled_orbital": {"eV": 3.42, "percent_on_the_guest": 3}, "lowest_empty_orbital": {"eV": 7.43, "percent_on_the_guest": 8}}}}}, "structure": {"host": {"relaxed_in": "r²SCAN", "relaxed_by": "our DFT code", "cell": {"a": 3.61}, "sites": [["B", "4a", 0, 0, 0], ["N", "4c", 0.25, 0.25, 0.25]], "starting_structure": "a measured one from the Crystallography Open Database"}, "defect_in_r²SCAN": {"supercell_vectors_Å": [[-7.219, 0.0, 7.219], [0.0, 7.219, 7.219], [-7.219, 7.219, 0.0]], "the_16_nearest_atoms_from_the_guest_by_charge_Å": {"+4, not settled": [["B", 1.2, 1.14, -1.2], ["B", -1.14, -1.2, -1.2], ["B", 1.2, -1.2, 1.17], ["B", -1.09, 1.09, 1.48], ["N", -1.49, 1.49, -0.48], ["N", -1.78, -1.84, -0.03], ["N", 1.84, 1.78, -0.03], ["N", 0.03, -1.83, 1.8], ["N", 1.83, -0.03, 1.8], ["N", 1.83, -1.83, 0.0], ["N", 1.84, -0.03, -1.83], ["N", 0.04, -1.84, -1.83], ["N", -1.8, -0.09, 1.89], ["N", 0.09, 1.8, 1.89], ["N", -1.81, -0.12, -1.96], ["N", 0.12, 1.81, -1.96]], "+3": [["B", 1.22, -1.22, 1.02], ["B", 1.24, 1.0, -1.22], ["B", -1.0, -1.24, -1.22], ["B", -1.03, 1.02, 1.46], ["N", -1.46, 1.46, -0.56], ["N", -1.72, -0.17, 1.85], ["N", 0.17, 1.72, 1.85], ["N", 1.93, 1.7, -0.08], ["N", -1.7, -1.93, -0.08], ["N", 1.93, -0.12, 1.75], ["N", 0.12, -1.93, 1.75], ["N", -1.82, 1.82, 0.62], ["N", 0.2, 1.72, -2.01], ["N", -1.72, -0.2, -2.01], ["N", 1.94, -0.12, -1.9], ["N", 0.12, -1.94, -1.9]], "+2": [["B", 1.21, -1.21, 0.9], ["B", -0.88, -1.27, -1.22], ["B", 1.27, 0.88, -1.22], ["B", -1.0, 1.0, 1.46], ["N", -1.44, 1.44, -0.6], ["N", -1.66, -0.23, 1.81], ["N", 0.23, 1.66, 1.81], ["N", -1.78, 1.78, 0.59], ["N", 2.0, 1.65, -0.12], ["N", -1.65, -2.0, -0.12], ["N", -1.66, -0.25, -2.05], ["N", 0.25, 1.66, -2.05], ["N", 2.0, -0.18, 1.72], ["N", 0.18, -2.0, 1.72], ["N", 2.01, -0.18, -1.95], ["N", 0.18, -2.01, -1.95]], "+1": [["N", 1.03, -1.27, -1.02], ["N", -1.28, 1.04, -1.02], ["N", 1.03, 1.04, 1.28], ["N", -1.12, -1.12, 1.13], ["B", 1.16, 1.17, -1.17], ["B", 1.81, -0.36, -1.79], ["B", -0.37, 1.82, -1.78], ["B", 1.79, 1.81, 0.36], ["B", -0.06, -1.95, -1.76], ["B", 1.77, -1.95, 0.07], ["B", -1.96, -0.06, -1.76], ["B", 1.76, -0.06, 1.97], ["B", -1.96, 1.77, 0.08], ["B", -0.07, 1.77, 1.97], ["B", -1.9, -1.89, 0.11], ["B", -0.1, -1.89, 1.91]], "-1": [["N", -1.47, 0.87, -0.88], ["N", 1.15, 0.91, 1.29], ["N", 1.15, -1.3, -0.91], ["N", -1.01, -1.22, 1.22], ["B", 0.66, 1.4, -1.37], ["B", -0.71, 1.71, -1.7], ["B", -1.95, 1.66, 0.21], ["B", 1.96, -0.29, -1.65], ["B", -1.96, -0.22, -1.67], ["B", 0.08, 1.64, 2.01], ["B", 1.97, 1.66, 0.3], ["B", 0.07, -2.01, -1.64], ["B", -1.79, -0.22, 2.01], ["B", -1.79, -2.01, 0.21], ["B", 1.86, -2.02, 0.16], ["B", 1.86, -0.16, 2.01]]}}}, "notes": {"on all the methods": ["Charges from +5 to −3 were calculated, in a supercell of 128 atoms whose images lie 10.2 Å apart. There, at one mean-value k-point, away from Γ, VASP relaxed 183 defect structures with PBEsol, and then, with r²SCAN, the best at each charge that the defect held. A relaxation stops, often at its first step in the second functional, once it is predicted to gain under 4 meV more in the first or 8 meV in the second (16 after its first step), and that gain is counted. One that runs out of steps may have up to 50 meV left. The size correction (after Kumagai and Oba) uses a static permittivity of 6.9. Of the structures in PBEsol, 144 began from random places, at charges of +3, +2, +1, 0, −1, −2 and −3, and one of these came to no usable end. An earlier best structure at each such charge was also relaxed further in PBEsol, towards a tolerance of 0.2 meV. Where PBEsol left other forms near the best there, the lowest few were relaxed in r²SCAN too. That stage, with its finds carried to nearby charges, lowered the first supercell's own state by 0.43 eV at +1, 1.40 eV at 0, 1.71 eV at −1, 1.95 eV at −2 and 3.06 eV at −3. After all that, three more structures were supplied, since other runs of ours suggested a lower state or a further stable charge. At +4, +3 and +2 there were three that we had reached by relaxations, at this charge or others, from a structure that our searches by DFT had found for another guest in this crystal. Each was relaxed in r²SCAN in the first supercell and, if it was sound there, in the larger one, which decides. That lowered r²SCAN's own state by 1.53 eV at +4, 0.58 eV at +3 and 0.22 eV at +2. Each form that we had reached so was also tried in PBEsol at any nearby charge where it seemed promising, and only the best were supplied. Its best at +5 was so far from stable in PBEsol that it was taken no further.", "But for what was supplied, only its likeliest places and some random ones were calculated, so a lower one may have been missed.", "A guest that takes a host atom's site, and leaves that atom between the others, can count as this defect too, but the search often misses such forms. The values aren't compared with those of the two as separate defects, which may cost less.", "At a charge of +4, +3 and +2 it has in effect taken one N's site in the first supercell, so the atom without a site is the host's.", "At a charge of 0, −1, −2 and −3 the larger supercell changed the energy by far more than is usual, so the two cells may have relaxed to different structures, and the energies and levels there are less sure.", "Only the nearest neighbours are listed, so longer bonds may be left out.", "Every value leaves out spin–orbit coupling, which in r²SCAN hardly changes the host's gap.", "The host was relaxed with its symmetry kept. On a coarser k-mesh that both codes took, VASP's gap with the supercell's PAW files differs from our DFT code's in HSE06 by −0.008 eV (−0.1%), and in DD-RSH-CAM by −0.005 eV (−0.1%).", "DD-RSH-CAM's share of exact exchange comes from the electronic permittivity in r²SCAN, and wasn't made self-consistent. Fitted to the screening in the random-phase approximation on r²SCAN's bands, its inverse range is 1.65 Å⁻¹.", "The search can still miss a lower structure. In 91 settled defects of a random sample, twelve further random starting structures at each charge that they held lowered the least energy at some Fermi level by over 0.1 eV in 11, in r²SCAN's first supercell. The median of those falls was 0.4 eV (17% of the gap), and the largest 1.9 eV. Counting unstable charges too, 27 of 424 states fell by over 0.1 eV. This record's search had one more round than was tested there, and how often that still misses a structure wasn't measured.", "At a charge of +1, the search's last stage replaced its earlier state, for a gain of under 0.5 eV. That earlier state could still be the lower in a larger supercell or a hybrid.", "To scale any error here, 0.1 eV is 1.7% of this crystal's gap in HSE06. The tests and other runs of ours that the methods' notes cite mostly used earlier builds of the programs."], "on r²SCAN": ["Aligned by the mean electrostatic potential, HSE06's valence-band top lies 0.70 eV below r²SCAN's, and its conduction-band bottom 0.11 eV above r²SCAN's, whose gap is 4.98 eV with the supercell's settings. Unless it is said below, a deep level stays put while those edges move, so its depth changes by that edge's shift.", "With r²SCAN, VASP also relaxed the states that are stable or nearly so in a larger supercell, of 280 atoms whose images lie 13.0 Å apart, and corrected them likewise. That changed their energies by −0.88 eV at +4, −0.62 eV at +3, −0.46 eV at +2, −0.48 eV at +1, −0.70 eV at 0, −0.96 eV at −1, −1.14 eV at −2 and −1.05 eV at −3. The results include those changes, while the structures are the first cell's. Any other charge takes the change of the nearest one that was repeated. Counting from the valence-band top, the first cell alone gave (+3/+2) at 0.42 eV; (+2/+1) at 1.21 eV; (+1/−1) at 3.36 eV. Not all of that is settled. A still larger cell might move (+4/+3), (+3/+2), (+1/−1) and the formation energy by up to as much again, either way.", "The level (+1/−1) takes more than one electron at once, but there the charge 0 lies 0.07 eV higher, so near that a negative U isn't shown.", "At a charge of +1, it has 4 N at 1.94 Å and 1 B at 2.02 Å, and one B atom has moved 2.2 Å away from it. At a charge of +2, with one unpaired electron and 55% of the atoms' spin on one N, it has 4 B at 1.94 to 2.03 Å and 1 N at 2.12 Å, and one N atom has moved 2.3 Å away from it, and two N have formed a bond of 1.29 Å. At a charge of +3, with two unpaired electrons, it has 4 B at 2.00 to 2.06 Å and 1 N at 2.13 Å, and one N atom has moved 2.3 Å away from it, and two N have formed a bond of 1.28 Å. At a charge of −1, it has 4 N at 1.92 to 2.00 Å and 1 B at 2.06 Å, and one B atom has moved 2.3 Å away from it. At a charge of +4, with one unpaired electron and 55% of the atoms' spin on one N, it has 4 B at 2.04 to 2.13 Å and 1 N at 2.16 Å, and one N atom has moved 2.2 Å away from it, and two N have formed a bond of 1.29 Å.", "At a charge of −3 it or the atoms near it can rearrange, but the best such structure that was found misses being stable by 0.04 eV where it comes nearest: it has 4 N at 1.92 to 2.02 Å and 1 B at 2.07 Å, and one B atom has moved 2.3 Å away from it.", "At a charge of −1 the defect can capture a hole from the valence-band top, which frees 3.04 eV. The atoms then move, by 0.8 amu^½ Å in mass-weighted distance, and give 0.60 eV to phonons, so the emission peaks at 2.44 eV. That relaxation includes its change of −0.01 eV from the first supercell to the larger one in r²SCAN, since that cell changed the two charges' energies unequally. Of the first supercell's 0.61 eV, 0.17 eV is the correction for the cell's size, mostly for the ions' polarisation beyond it. The motion and its forces are only those within the cell. By the forces that set off that motion, the phonons' mean energy is 125 meV, and so the Huang–Rhys factor is 4.8. That makes the band 0.64 eV wide at half its height in the cold, and 0.65 eV at 300 K. The two states' parabolas cross 2.5 eV up, which is the classical barrier to capture without light. Any error in HSE06's gap passes into these energies. This capture is at the level (0/−1), 3.04 eV above the valence-band top and 2.75 eV below the conduction-band bottom. That isn't among the levels above, since the state at a charge of 0 misses being stable by 0.07 eV where it comes nearest. In that state, with one unpaired electron and 64% of the atoms' spin on two B and one N, it has 4 N at 1.92 to 1.97 Å and 1 B at 2.04 Å, and one B atom has moved 2.2 Å away from it. Stiff modes rule the phonons' mean energy, so the Huang–Rhys factor is a lower bound. This isn't the light of a transition within Ag's own d or f shells, which wasn't calculated. In our tests of an earlier version of this method in GaN, emission peaks were 0.15 to 0.9 eV too low, or 4 to 26% of its gap.", "Where Ag has a partly filled d or f shell, its levels are less sure, since r²SCAN misplaces such a shell.", "At a charge of +4 the last hole lies on the host, is repelled by the defect, and is bound by less than the valence-band top moves from r²SCAN to HSE06, so that charge isn't counted. Whether a charge more positive than +3 is stable isn't known, since that turns on an energy that this method can't give.", "These numbers aren't settled, and are only for information. With the Fermi level at the valence-band top, the formation energy came out at 14.87 eV at a charge of +4. Counted from the valence-band top, the runs put the level (+4/+3) at 0.15 eV.", "The size correction reaches 3.4 eV in the first supercell, so the energy at a charge of +3, +2 and −3 is less sure. The level (+3/+2) lies inside r²SCAN's own valence band, and would leave the gap if it moved with that edge to HSE06's. HSE06 often makes so wide a gap too narrow, by a few tenths of an eV or, in the widest, by over 2 eV, so levels may lie further from one edge or both than is given, and one just inside the true gap may be missed. The edges' error also passes into the formation energies of charged states, and of those with a shallow or localised carrier.", "The chemical potentials rest on energies at 0 K in r²SCAN, by our DFT code, of the elements, the host and any competing phases, each relaxed within its symmetry and searched for lower magnetic states in small cells. Those phases were picked from lists of known and predicted crystals by earlier calculations and learned potentials' estimates, so one may have been missed. Unmeasured cells that seem to be only the host with a little of the guest weren't counted.", "At a charge of +1 and −1 it has in effect taken one B's site in the first supercell, so the atom without a site is the host's."], "on HSE06": ["Our DFT code then relaxed the perfect cell and twelve of the defect's structures in HSE06, on the same lattice. The perfect cell's atoms hardly moved. The valence-band top is the perfect cell's highest level, moved by HSE06's step from its k-point to the true top, and the gap of 5.8 eV is HSE06's by our DFT code.", "A charge of +4 isn't counted, since in r²SCAN the last carrier at +4 lies on the host, and is repelled by the defect.", "At each structure's end our DFT code searched for a lower electronic state, with the net spin free. The atoms were held in that search, so it can miss a state that is lower only once they have moved. For the states that count it found none more than 0.03 eV lower.", "Last, this hybrid relaxed the defect straight from each supplied structure. At +4, +3 and +2 that gave the state that counts, whose gain on relaxing is from there.", "With r²SCAN, VASP also relaxed the states that are stable or nearly so in a larger supercell, of 280 atoms whose images lie 13.0 Å apart, and corrected them likewise. That changed their energies by −0.88 eV at +4, −0.62 eV at +3, −0.46 eV at +2, −0.48 eV at +1, −0.70 eV at 0, −0.96 eV at −1, −1.14 eV at −2 and −1.05 eV at −3. HSE06 wasn't run in that cell, and its energies at those charges are given the same changes. A still larger cell might move a level by up to as much again, either way. Any other charge takes the change of the nearest one that was repeated.", "As the Fermi level rises through the gap, the defect's charge seems to go from +4 to +3, then +2, then +1, then −1, then −3. (+4/+3) isn't settled, and came out 0.12 eV above the valence-band top and 5.67 eV below the conduction-band bottom. (+3/+2) lies 0.42 eV above the valence-band top and 5.37 eV below the conduction-band bottom. (+2/+1) lies 1.04 eV above the valence-band top and 4.75 eV below the conduction-band bottom. (+1/−1) lies 2.93 eV above the valence-band top and 2.86 eV below the conduction-band bottom. It takes more than one electron at once (negative U), and there the charge 0 lies 0.17 eV higher. (−1/−3) lies 5.67 eV above the valence-band top and 0.12 eV below the conduction-band bottom. It takes more than one electron at once (negative U), and there the charge −2 lies 0.19 eV higher.", "Counting from the valence-band top, the study from r²SCAN's energies, in the same gap, has (+4/+3) at 0.15 eV; (+3/+2) at 0.58 eV; (+2/+1) at 1.19 eV; (+1/−1) at 3.11 eV. Not all of that study's levels are settled.", "At a charge of +1, it has 4 N at 1.93 Å and 1 B at 2.01 Å, and one B atom has moved 2.2 Å away from it. At a charge of +2, with one unpaired electron and 51% of the atoms' spin on one N, it has 4 B at 1.95 to 2.02 Å and 1 N at 2.10 Å, and one N atom has moved 2.3 Å away from it, and two N have formed a bond of 1.28 Å. At a charge of +3, with two unpaired electrons, it has 4 B at 2.01 to 2.07 Å and 1 N at 2.13 Å, and one N atom has moved 2.3 Å away from it, and two N have formed a bond of 1.28 Å. At a charge of −1, it has 4 N at 1.91 to 2.00 Å and 1 B at 2.07 Å, and one B atom has moved 2.3 Å away from it. At a charge of +4, with one unpaired electron and 51% of the atoms' spin on one N, it has 4 B at 2.06 to 2.15 Å and 1 N at 2.16 Å, and one N atom has moved 2.2 Å away from it, and two N have formed a bond of 1.28 Å.", "The defect's own relaxation in HSE06 gained 0.01 eV at +4, 0.02 eV at +3, 0.01 eV at +2, 0.02 eV at +1, 0.01 eV at 0, 0.01 eV at −1, 0.03 eV at −2 and 0.02 eV at −3.", "The following capture's numbers are only for information, and aren't settled, since one of its two states isn't counted as stable. At a charge of 0 the defect can capture an electron from the conduction-band bottom, which frees 3.03 eV. The atoms then move, by 0.8 amu^½ Å in mass-weighted distance, and give 0.84 eV to phonons, so the emission peaks at 2.19 eV. That relaxation includes its change of +0.02 eV from the first supercell to the larger one in r²SCAN, since that cell changed the two charges' energies unequally. Of the first supercell's 0.82 eV, 0.16 eV is the correction for the cell's size, mostly for the ions' polarisation beyond it. The motion and its forces are only those within the cell. By the forces that set off that motion, the phonons' mean energy is 153 meV, and so the Huang–Rhys factor is 5.5. That makes the band 0.84 eV wide at half its height in the cold, and 0.84 eV at 300 K. The two states' parabolas cross 1.4 eV up, which is the classical barrier to capture without light. Any error in HSE06's gap passes into these energies. This capture is at the level (0/−1), 2.76 eV above the valence-band top and 3.03 eV below the conduction-band bottom. That isn't among the levels above, since the state at a charge of 0 misses being stable by 0.17 eV where it comes nearest. In that state, with one unpaired electron and 53% of the atoms' spin on two B and one N, it has 4 N at 1.91 to 1.97 Å and 1 B at 2.03 Å, and one B atom has moved 2.2 Å away from it.", "Where Ag has a partly filled d or f shell, its levels are less sure, since its starting structures and spins come mostly from semilocal functionals, and a hybrid too can misplace such a shell. That near the valence-band top, and at so high a charge, (+4/+3) may not lie in the gap at all, given the error of the correction for the cell's size. That near the conduction-band bottom, and at so high a charge, (−1/−3) may not lie in the gap at all, given the error of the correction for the cell's size.", "HSE06 often makes so wide a gap too narrow, by a few tenths of an eV or, in the widest, by over 2 eV, so levels may lie further from one edge or both than is given, and one just inside the true gap may be missed.", "The search can miss holes that are trapped on separate anions, and the hybrid was given a further start for them only where its notes say so, on one choice of atoms. So a state with several holes may lie lower than any here, by some tenths of an eV or more, which would move or add levels on the valence band's side.", "At a charge of +1, −1 and −3 it has in effect taken one B's site in the first supercell, so the atom without a site is the host's."], "on DD-RSH-CAM": ["Our DFT code then relaxed the perfect cell and twelve of the defect's structures in DD-RSH-CAM, on the same lattice. The perfect cell's atoms hardly moved. The valence-band top is the perfect cell's highest level, moved by DD-RSH-CAM's step from its k-point to the true top, and the gap of 6.5 eV is DD-RSH-CAM's by our DFT code. DD-RSH-CAM's share of exact exchange falls from 100% at short range to 22% at long range, which is the inverse of the crystal's electronic permittivity, and is half way between at 0.3 Å.", "A charge of +4 isn't counted, since in r²SCAN the last carrier at +4 lies on the host, and is repelled by the defect.", "At each structure's end our DFT code searched for a lower electronic state, with the net spin free. The atoms were held in that search, so it can miss a state that is lower only once they have moved. For the states that count it found none more than 0.03 eV lower.", "Last, this hybrid relaxed the defect straight from each supplied structure. At +4, +3 and +2 that gave the state that counts, whose gain on relaxing is from there.", "With r²SCAN, VASP also relaxed the states that are stable or nearly so in a larger supercell, of 280 atoms whose images lie 13.0 Å apart, and corrected them likewise. That changed their energies by −0.88 eV at +4, −0.62 eV at +3, −0.46 eV at +2, −0.48 eV at +1, −0.70 eV at 0, −0.96 eV at −1, −1.14 eV at −2 and −1.05 eV at −3. DD-RSH-CAM wasn't run in that cell, and its energies at those charges are given the same changes. A still larger cell might move a level by up to as much again, either way. Any other charge takes the change of the nearest one that was repeated.", "As the Fermi level rises through the gap, the defect's charge seems to go from +4 to +3, then +2, then +1, then −1, then −3. (+4/+3) isn't settled, and came out 0.68 eV above the valence-band top and 5.86 eV below the conduction-band bottom. (+3/+2) lies 0.95 eV above the valence-band top and 5.59 eV below the conduction-band bottom. (+2/+1) lies 1.69 eV above the valence-band top and 4.85 eV below the conduction-band bottom. (+1/−1) lies 3.38 eV above the valence-band top and 3.16 eV below the conduction-band bottom. It takes more than one electron at once (negative U), and there the charge 0 lies 0.18 eV higher. (−1/−3) lies 6.17 eV above the valence-band top and 0.38 eV below the conduction-band bottom. It takes more than one electron at once (negative U), and there the charge −2 lies 0.19 eV higher.", "Counting from the valence-band top, the study from r²SCAN's energies, in HSE06's gap of 5.8 eV, has (+4/+3) at 0.15 eV; (+3/+2) at 0.58 eV; (+2/+1) at 1.19 eV; (+1/−1) at 3.11 eV. That puts (+4/+3) 5.64 eV, (+3/+2) 5.21 eV, (+2/+1) 4.60 eV and (+1/−1) 2.68 eV below HSE06's conduction-band bottom. Not all of that study's levels are settled.", "At a charge of +1, it has 4 N at 1.94 Å and 1 B at 2.01 Å, and one B atom has moved 2.2 Å away from it. At a charge of +2, with one unpaired electron and 54% of the atoms' spin on one N, it has 4 B at 1.95 to 2.03 Å and 1 N at 2.11 Å, and one N atom has moved 2.3 Å away from it, and two N have formed a bond of 1.27 Å. At a charge of +3, with two unpaired electrons, it has 4 B at 2.01 to 2.08 Å and 1 N at 2.13 Å, and one N atom has moved 2.3 Å away from it, and two N have formed a bond of 1.27 Å. At a charge of −1, it has 4 N at 1.92 to 2.00 Å and 1 B at 2.07 Å, and one B atom has moved 2.3 Å away from it. At a charge of +4, with one unpaired electron and 54% of the atoms' spin on one N, it has 4 B at 2.07 to 2.16 Å and 1 N at 2.17 Å, and one N atom has moved 2.2 Å away from it, and two N have formed a bond of 1.27 Å.", "The defect's own relaxation in DD-RSH-CAM gained 0.03 eV at +4, 0.03 eV at +3, 0.01 eV at +2, 0.03 eV at +1, 0.02 eV at 0, 0.02 eV at −1, 0.04 eV at −2 and 0.03 eV at −3.", "The following capture's numbers are only for information, and aren't settled, since one of its two states isn't counted as stable. At a charge of 0 the defect can capture an electron from the conduction-band bottom, which frees 3.34 eV. The atoms then move, by 0.8 amu^½ Å in mass-weighted distance, and give 0.89 eV to phonons, so the emission peaks at 2.44 eV. That relaxation includes its change of +0.02 eV from the first supercell to the larger one in r²SCAN, since that cell changed the two charges' energies unequally. Of the first supercell's 0.87 eV, 0.17 eV is the correction for the cell's size, mostly for the ions' polarisation beyond it. The motion and its forces are only those within the cell. By the forces that set off that motion, the phonons' mean energy is 155 meV, and so the Huang–Rhys factor is 5.8. That makes the band 0.88 eV wide at half its height in the cold, and 0.88 eV at 300 K. The two states' parabolas cross 1.7 eV up, which is the classical barrier to capture without light. Any error in DD-RSH-CAM's gap passes into these energies. This capture is at the level (0/−1), 3.20 eV above the valence-band top and 3.34 eV below the conduction-band bottom. That isn't among the levels above, since the state at a charge of 0 misses being stable by 0.18 eV where it comes nearest. In that state, with one unpaired electron and 55% of the atoms' spin on two B and one N, it has 4 N at 1.91 to 1.97 Å and 1 B at 2.03 Å, and one B atom has moved 2.2 Å away from it.", "Where Ag has a partly filled d or f shell, its levels are less sure, since its starting structures and spins come mostly from semilocal functionals, and a hybrid too can misplace such a shell.", "The search can miss holes that are trapped on separate anions, and the hybrid was given a further start for them only where its notes say so, on one choice of atoms. So a state with several holes may lie lower than any here, by some tenths of an eV or more, which would move or add levels on the valence band's side.", "At a charge of +1, −1 and −3 it has in effect taken one B's site in the first supercell, so the atom without a site is the host's."]}, "run_times": ["HSE06 single point, with a search for lower states, in our DFT code, 2 runs (128 to 129 atoms): 88 to 215 s each on 8 vCPUs (AMD EPYC).", "HSE06 relaxation, with a search for lower states, in our DFT code, 10 runs (128 to 129 atoms): 81 to 3,005 s each on 8 vCPUs (AMD EPYC, Intel Xeon).", "HSE06 band edges of the host in our DFT code (2 atoms): 5 s on 16 vCPUs (AMD EPYC).", "DD-RSH-CAM single point, with a search for lower states, in our DFT code, 2 runs (128 to 129 atoms): 192 to 271 s each on 8 vCPUs (AMD EPYC).", "DD-RSH-CAM relaxation, with a search for lower states, in our DFT code, 10 runs (128 to 129 atoms): 178 to 3,284 s each on 8 vCPUs (AMD EPYC, Intel Xeon).", "DD-RSH-CAM band edges of the host in our DFT code (2 atoms): 8 s on 16 vCPUs (AMD EPYC).", "HSE06 relaxation, with a search for lower states, in our DFT code, 3 runs (129 atoms): 19 to 22 s each on one H100.", "DD-RSH-CAM relaxation, with a search for lower states, in our DFT code, 3 runs (129 atoms): 30 to 50 s each on one H100.", "HSE06 single point of a reference in our DFT code (1 atoms): 20 s on 8 vCPUs (AMD EPYC).", "r²SCAN single point, with a search for lower states, in our DFT code, 6 runs (128 to 129 atoms): 38 to 112 s each on 8 vCPUs (AMD EPYC, AMD EPYC 9755).", "r²SCAN single point of a reference in our DFT code (1 atoms): 7 s on 8 vCPUs (AMD EPYC).", "G₀W₀ of the host in our DFT code (2 atoms): 7 s on 16 vCPUs (AMD EPYC).", "G₀W₀ of a doped supercell in our DFT code, 2 runs (129 atoms): 50 to 144 s each on 16 vCPUs (AMD EPYC, Intel Xeon)."]}